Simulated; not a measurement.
{"formula": "SrIn2S4", "space_group": "Fddd", "property": "point defect", "of": {"defect": "In on Sr's site", "site": ["Sr", "16f", 0.125, 0.3717, 0.125]}, "method": {"name": "DD-RSH-CAM supercell at one k-point, with the atoms held where r²SCAN+rVV10 left them after a search in PBEsol, and corrected for its size", "program": "VASP 6.6.1, with our DFT code for the band gap and the permittivities, and pydefect 0.10.1 for the correction"}, "notes": ["Charges from +1 to −1 were calculated, in a supercell of 56 atoms whose images lie 12.3 Å apart. There, at one mean-value k-point, away from Γ, VASP relaxed 14 defect structures with PBEsol, and then, with r²SCAN+rVV10, the best at each charge that the defect held. A relaxation stops, often at its first step in the second functional, once it is predicted to gain under 4 meV more in the first or 8 meV in the second, and that gain is counted. One that runs out of steps may have up to 50 meV left. The size correction (after Kumagai and Oba) uses a static permittivity of 8.1 to 10.9 by axis. Of three sites it is on the one that is lowest at a charge of +1, by 0.01 and 0.07 eV in PBEsol. Its other charges were started only there, and on another site its levels may differ.", "Only the nearest neighbours are listed, so longer bonds may be left out.", "The remaining notes are on the crystal's structure and ground state.", "The gap in r²SCAN+rVV10 is typically 20 to 30% too narrow, by our tests."], "structure": {"origin_choice": 2, "cell": {"a": 13.066, "b": 20.901, "c": 21.098}, "sites": [["Sr", "8a", 0.125, 0.125, 0.125], ["Sr", "8b", 0.125, 0.125, 0.625], ["Sr", "16f", 0.125, 0.3717, 0.125], ["In", "32h", 0.0911, 0, 0.9464], ["In", "32h", 0.1242, 0.2507, 0.488], ["S", "32h", -0.0011, 0.0895, 0.9997], ["S", "32h", 0.006, 0.0016, 0.1565], ["S", "32h", 0.0014, 0.0888, 0.5], ["S", "32h", 0.0182, -0.0014, 0.6628]], "relaxed_in": "r²SCAN+rVV10", "starting_structure": "a measured one from the Crystallography Open Database"}, "values": {"host_band_gap_eV": 3.83, "stable_charges": [1, 0, -1], "transition_levels": [{"charges": "+1/0", "above_valence_band_eV": 1.84, "below_conduction_band_eV": 1.99}, {"charges": "0/-1", "above_valence_band_eV": 2.13, "below_conduction_band_eV": 1.7}]}, "ground_state": {"method": "r²SCAN+rVV10", "program": "our DFT code", "energy_above_hull_meV_per_atom": 0, "magnetic_order": "none"}, "notes_on_the_results": {"notes": ["VASP then ran DD-RSH-CAM on three of the defect's structures and on the perfect cell, with the atoms held. Those are the states that were stable in r²SCAN or might become so, and the hybrid hasn't tested any other charge. The valence-band top is the perfect cell's highest level, moved by r²SCAN's step from its k-point to the true top, and the gap of 3.8 eV is DD-RSH-CAM's by our DFT code. DD-RSH-CAM's share of exact exchange falls from 100% at short range to 19% at long range, which is the inverse of the crystal's electronic permittivity, and is half way between at 0.4 Å.", "As the Fermi level rises through the gap, the defect's charge goes from +1 to 0, then −1. (+1/0) lies 1.84 eV above the valence-band top and 1.99 eV below the conduction-band bottom. (0/−1) lies 2.13 eV above the valence-band top and 1.70 eV below the conduction-band bottom.", "Counting from the valence-band top, the study from r²SCAN+rVV10's energies, in HSE06's gap of 3.2 eV, has (+1/0) at 1.47 eV; (0/−1) at 1.80 eV. That puts (+1/0) 1.75 eV and (0/−1) 1.41 eV below HSE06's conduction-band bottom.", "At a charge of +1, it has 6 S at 2.66 to 3.04 Å, where Sr had 8 S at 3.08 to 3.22 Å (of which 2 S are now 3.76 to 3.92 Å away), and lies 0.7 Å off the site. At a charge of 0, with one unpaired electron and 56% of the atoms' spin on one In, it has 6 S at 2.84 to 3.13 Å, where Sr had 8 S at 3.08 to 3.22 Å (of which 2 S are now 3.47 to 3.65 Å away), and lies 0.4 Å off the site. At a charge of −1, it has 8 S at 3.11 to 3.31 Å, where Sr had 8 S at 3.08 to 3.22 Å."], "on_the_method": {"known_error": "This sort of defect wasn't checked systematically, but donors' levels deeper than 0.1 eV were 0.4 eV from measured ones on average, and anion vacancies' 0.2 eV."}}, "run_times": {"this_property": ["Our DFT code, r²SCAN DFPT permittivity and Born charges with their ground state (56 atoms, 16 k-points, further k-points of its own for the field's response): 1.8 min on 16 vCPUs (AMD EPYC).", "Our DFT code, RPA@r²SCAN dielectric matrix at one q-point with its ground state (56 atoms, 1 k-point, 6,009 empty bands, 100 eV screening cutoff): 19 min on 16 vCPUs (Intel Xeon).", "Our DFT code, DD-RSH-CAM single point (56 atoms, 4 k-points): 13 min on 32 vCPUs (AMD EPYC).", "Our DFT code, DD-RSH-CAM's screened stand-in single point with band energies (56 atoms, 4 k-points, bands at 2 k-points): 9.1 min on 32 vCPUs (AMD EPYC).", "Our DFT code, r²SCAN single point, 2 runs (56 atoms): 15 s (2×2×2 k-mesh) and 24 s (3×3×3 k-mesh) on 16 vCPUs (AMD EPYC).", "Our DFT code, r²SCAN single point with band energies, 2 runs (56 atoms, 2×2×2 k-mesh): 33 s (bands at 11 k-points) and 68 s (bands at 36 k-points) on 16 vCPUs (AMD EPYC).", "Our DFT code, HSE06 single point with band energies (56 atoms, 4 k-points, bands at 2 k-points): 4.2 min on 32 vCPUs (AMD EPYC).", "Our DFT code, r²SCAN single point with band energies (56 atoms, 3×3×3 k-mesh, bands at 4 k-points): 26 s on 16 vCPUs (AMD EPYC).", "Our DFT code, r²SCAN DFPT Γ-point phonons, permittivity and Born charges with their ground state (56 atoms, 16 k-points, further k-points of its own for the field's response): 10 min on 16 vCPUs (AMD EPYC).", "pydefect, finite-size charge corrections, 14 runs: 2 to 3 s each on 4 vCPUs, summing to 31 s.", "Its runs, timed or not, include those on the perfect crystal, and the semilocal search for the defect's structures."]}}